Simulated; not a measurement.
{"formula": "Nb2Mo4Ge3C3", "space_group": "C2/c", "property": "relaxed structure and formation energy", "method": {"name": "r²SCAN", "program": "dft", "known_error": "On alloys and other crystals with few anions or none in our tests, it missed measured formation enthalpies by 0.05 eV per atom and volumes by 1.5% on average. Its competing phases and elements may have used any of our builds. Put on one zero, their energies agreed within 0.13 meV per atom in nine of ten, but about one magnetic run in fifty ended in another state."}, "notes": ["A learned potential took the relaxation's first steps, and DFT finished it. No distortion of lower symmetry was looked for, except any that an order of spins or orbitals brings, so the crystal may be unstable against one.", "The hull is built from a list of measured and predicted phases of these elements, in the same method. Most of those were relaxed by a learned potential and then loosely by DFT, which in a few left the potential's cell as it was.", "In our tests the cohesive energies of 22 transition metals missed by 0.4 eV per atom on average, and a compound carries its elements' errors in proportion.", "The states at the Fermi level are averaged over about 0.1 eV.", "A label such as Mo1 counts that element's sites, in the structure's order.", "The formation energy is relative to bcc Nb, bcc Mo, diamond Ge and graphite.", "Our list of phases has no other structure of this formula, so none was compared."], "structure": {"cell": {"a": 9.531, "b": 5.513, "c": 12.815, "beta": 104.39}, "sites": [["Nb", "8f", 0.0521, 0.0844, 0.9017], ["Mo", "8f", 0.1129, 0.4202, 0.0876], ["Mo", "8f", 0.2193, 0.415, 0.4127], ["Ge", "4e", 0, 0.5618, 0.25], ["Ge", "8f", 0.1773, 0.0945, 0.2492], ["C", "4c", 0.25, 0.25, 0], ["C", "8f", 0.0809, 0.2438, 0.5]], "relaxed_in": "r²SCAN", "before_relaxation": {"source": "a calculated one from the Open Quantum Materials Database", "space_group": "C2/c", "cell": {"a": 9.516, "b": 5.501, "c": 13.047, "beta": 104.22}, "sites": [["Nb", "8f", 0.0514, 0.084, 0.9024], ["Mo", "8f", 0.1129, 0.4186, 0.0875], ["Mo", "8f", 0.2199, 0.4159, 0.4129], ["Ge", "4e", 0, 0.5619, 0.25], ["Ge", "8f", 0.1774, 0.0943, 0.2497], ["C", "4c", 0.25, 0.25, 0], ["C", "8f", 0.0818, 0.2463, 0.5]]}}, "values": {"formation_energy_eV_per_atom": -0.255, "energy_above_hull_meV_per_atom": 64, "cohesive_energy_eV_per_atom": 6.08, "band_gap_eV": 0.0, "states_at_fermi_level_per_eV_per_atom": 0.59, "unenhanced_sommerfeld_coefficient_mJ_per_K2_per_mol_of_atoms": 1.38, "density_g_per_cm3": 8.39, "volume_Å3_per_atom": 13.59, "magnetic_order": "none", "dimensions_of_bonding": 3, "is_polar": false, "nearest_neighbours_Å": {"Mo–C": 2.14, "Nb–C": 2.18, "Mo–Ge": 2.68}, "neighbours": {"Nb": "3 C (2 at 2.18 and 1 at 2.19 Å), 3 Ge (1 at 2.71 and 2 at 2.72 Å), 8 Mo at 2.95 to 3.21 Å and 1 Nb at 3.07 Å", "Mo1 and Mo2": "3 C at 2.14 to 2.15 Å, 3 Ge at 2.68 to 2.70 Å, 5 Mo at 2.83 to 3.21 Å and 4 Nb at 2.95 to 3.21 Å", "Ge1 and Ge2": "4 Mo at 2.68 to 2.70 Å, 2 Nb at 2.71 to 2.72 Å and 4 Ge at 3.08 Å", "C1 and C2": "4 Mo at 2.14 to 2.15 Å and 2 Nb at 2.18 to 2.19 Å [CMo₄Nb₂ octahedron, angles 82 to 97°]"}, "lowest_mixture_of_other_formulas": [{"formula": "MoGe2", "space_group": "Pnma", "share_of_atoms": 0.317, "formation_energy_eV_per_atom": -0.144, "structure_is_from": "the Materials Project"}, {"formula": "Nb6C5", "space_group": "C2/m", "share_of_atoms": 0.306, "formation_energy_eV_per_atom": -0.699, "structure_is_from": "the Materials Project"}, {"formula": "MoC", "space_group": "P-6m2", "share_of_atoms": 0.222, "formation_energy_eV_per_atom": -0.159, "structure_is_from": "the Materials Project"}, {"formula": "Mo3Ge", "space_group": "Pm-3n", "share_of_atoms": 0.156, "formation_energy_eV_per_atom": -0.155, "structure_is_from": "the Materials Project"}], "energy_above_that_mixture_meV_per_atom": 64}, "notes_on_the_results": {"notes": ["Through its 3 C, Nb shares edges with 1 Nb and 2 Mo, and corners with 1 Nb (Nb–C–Nb 180°) and 8 Mo. Through its 3 C, each Mo shares edges with 1 Nb and 2 Mo, and corners with 4 Nb and 5 Mo (Mo–C–Mo 95 to 180°). That count leaves out Ge.", "No lower state came from starting with parallel or opposed spins."]}, "run_times": {"relaxation_and_ground_state": ["The learned potential PET-MAD, first guess at the structure, which DFT may not use (24 atoms): 11 s on 4 vCPUs (Intel Xeon).", "r²SCAN single point, 12 runs: from 10 s to 62 s (both of those: 24 atoms, 120 k-points, spin-polarised, light settings) on 16 vCPUs, summing to 7.0 min.", "r²SCAN relaxation (24 atoms, 144 k-points, 6 steps): 39 s on 16 vCPUs (Intel Xeon).", "r²SCAN single point with band energies (24 atoms, 144 k-points, bands at 194 k-points): 20 s on 16 vCPUs (AMD EPYC).", "Together these used 2.1 vCPU-hours."]}}